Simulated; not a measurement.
{"formula": "Sr2Zn3Al2", "space_group": "C2/m", "property": "plasma frequency and Fermi velocity", "method": {"name": "r²SCAN", "program": "The DFT code and BoltzTraP2 26.3.1", "known_error": "In our tests on 28 metals, its plasma frequencies missed the measured ones by 13% in the median and were mostly too high, most of all in the magnets Fe and FeSn, at 1.7 and 2.6 times the measured."}, "notes": ["BoltzTraP2 interpolated the bands from 1009 irreducible k-points. The sums over the Fermi surface are at 300 K, without spin–orbit coupling. The plasma frequency is Drude's, unscreened. All electrons are taken to have one mean free path λ, which isn't calculated. Correlations that make electrons heavier are left out."], "structure": {"cell": {"a": 11.848, "b": 4.341, "c": 7.325, "beta": 121.68}, "sites": [["Sr", "4i", 0.3585, 0, 0.2456], ["Zn", "2a", 0, 0, 0], ["Zn", "4i", 0.1252, 0, 0.4215], ["Al", "4i", 0.3684, 0, 0.7857]], "relaxed_in": "r²SCAN", "starting_structure": "a calculated one from the Alexandria database"}, "values": {"plasma_frequency_eV": 4.31, "rms_fermi_velocity_1e5_m_per_s": 6.47, "resistivity_times_mean_free_path_1e-16_ohm_m2": 18.6, "lowest_plasma_frequency_eV": 3.23, "highest_plasma_frequency_eV": 4.83, "resistivity_times_mean_free_path_along_best_axis_1e-16_ohm_m2": 15.2, "resistivity_times_mean_free_path_along_worst_axis_1e-16_ohm_m2": 29.5}, "ground_state": {"method": "r²SCAN", "program": "dft", "energy_above_hull_meV_per_atom": 82, "magnetic_order": "none"}, "notes_on_the_results": {"notes": ["The plasma frequency is 4.83 eV at 22° from [101], 4.68 along b and 3.23 at 8° from [10−1], with a root mean square of 4.31. On their own k-mesh, these sums have 0.39 states per eV and atom at the Fermi level.", "The resistivity times λ is 15.2 × 10⁻¹⁶ Ω m² along b, 16.2 at 23° from [101] and 29.5 at 7° from [10−1], with a harmonic mean of 18.6."]}, "run_times": {"this_property": ["r²SCAN single point with band energies, 5 runs (7 atoms, 288 k-points): from 8 s (bands at 144 k-points) to 35 s (bands at 1,009 k-points) on 16 vCPUs, summing to 95 s.", "BoltzTraP2, band interpolation and Boltzmann transport, 3 runs (7 atoms, 4 bands): from 7 s (144 irreducible k-points) to 7 s (1,009 irreducible k-points) on 4 vCPUs (AMD EPYC), summing to 21 s.", "Together these used 27 vCPU-minutes."]}}